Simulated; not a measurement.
{"formula": "Mg3Nb2O8", "space_group": "C2/m", "property": "infrared spectrum", "method": {"name": "r²SCAN, from the harmonic vibrations at Γ and the Born charges", "program": "dft", "known_error": "In our tests of r²SCAN on 200 measured infrared and Raman lines of 41 crystals, half of the frequencies were within 1.6% and nine in ten within 7%, soft ones worst, but no intensity was compared with a measurement."}, "notes": ["By symmetry, the optical modes are 10Ag + 8Bg, seen in Raman spectra alone; and 7Au + 11Bu, seen in infrared spectra alone.", "Only a few kinds of bond are examined in naming a mode's motion, so it may also stretch others.", "The lines are at their harmonic, transverse frequencies. Stability away from Γ wasn't calculated. Intensities are areas, averaged over directions and for a mole of the formula as it's written. A relative one has the largest as 100, and is null where symmetry forbids the line. Brackets give the direction of the field that is absorbed. Only the main shares of the kinetic energy are given.", "The remaining notes are on the crystal's structure and ground state.", "In a wide-gap oxide of Ti, V, Nb, Ta, Mo or W, the gap in r²SCAN is typically 0 to 15% below the measured edge of absorption, by our tests."], "caution": "Some of these results are doubtful; see the notes after them.", "structure": {"cell": {"a": 10.475, "b": 6.077, "c": 5.173, "beta": 111.57}, "sites": [["Mg", "2a", 0, 0, 0], ["Mg", "4h", 0, 0.2569, 0.5], ["Nb", "4i", 0.3113, 0, 0.8488], ["O", "4i", 0.1157, 0, 0.7447], ["O", "4i", 0.3834, 0, 0.2315], ["O", "8j", 0.1182, 0.2521, 0.2545]], "relaxed_in": "r²SCAN", "starting_structure": "a calculated one from the Alexandria database"}, "values": {"infrared_active_lines": 18, "strongest_line_cm-1": 642, "its_intensity_km_per_mol": 1913, "total_intensity_km_per_mol": 9859, "highest_polar_longitudinal_frequency_cm-1": 881, "lines": [{"frequency_cm-1": 125, "symmetry": "Bg", "relative_intensity": null, "raman_active": true, "kinetic_energy": "Nb 67%, O 23%", "motion": "shifts NbO₄ groups"}, {"frequency_cm-1": 139, "symmetry": "Ag", "relative_intensity": null, "raman_active": true, "kinetic_energy": "Nb 71%, O 29%", "motion": "shifts NbO₄ groups"}, {"frequency_cm-1": 188, "symmetry": "Ag", "relative_intensity": null, "raman_active": true, "kinetic_energy": "Nb 74%, O 23%", "motion": "shifts NbO₄ groups"}, {"frequency_cm-1": 206, "symmetry": "Bg", "relative_intensity": null, "raman_active": true, "kinetic_energy": "O 62%, Mg 36%"}, {"frequency_cm-1": 206, "symmetry": "Bu (⊥ b)", "relative_intensity": 2, "raman_active": false, "kinetic_energy": "Mg 52%, O 35%"}, {"frequency_cm-1": 222, "symmetry": "Au (∥ b)", "relative_intensity": 0, "raman_active": false, "kinetic_energy": "Mg 46%, O 31%, Nb 23%"}, {"frequency_cm-1": 228, "symmetry": "Bu (⊥ b)", "relative_intensity": 8, "raman_active": false, "kinetic_energy": "O 69%, Nb 21%", "motion": "bends NbO₄ groups"}, {"frequency_cm-1": 249, "symmetry": "Ag", "relative_intensity": null, "raman_active": true, "kinetic_energy": "O 90%", "motion": "turns NbO₄ groups"}, {"frequency_cm-1": 264, "symmetry": "Bu (⊥ b)", "relative_intensity": 5, "raman_active": false, "kinetic_energy": "Mg 48%, O 30%, Nb 22%"}, {"frequency_cm-1": 277, "symmetry": "Au (∥ b)", "relative_intensity": 9, "raman_active": false, "kinetic_energy": "O 88%", "motion": "turns NbO₄ groups"}, {"frequency_cm-1": 283, "symmetry": "Bg", "relative_intensity": null, "raman_active": true, "kinetic_energy": "O 89%", "motion": "turns NbO₄ groups"}, {"frequency_cm-1": 296, "symmetry": "Bg", "relative_intensity": null, "raman_active": true, "kinetic_energy": "Mg 71%, O 25%"}, {"frequency_cm-1": 302, "symmetry": "Au (∥ b)", "relative_intensity": 7, "raman_active": false, "kinetic_energy": "Mg 53%, O 39%"}, {"frequency_cm-1": 315, "symmetry": "Bu (⊥ b)", "relative_intensity": 10, "raman_active": false, "kinetic_energy": "O 59%, Mg 40%", "motion": "stretches Mg–O"}, {"frequency_cm-1": 338, "symmetry": "Bg", "relative_intensity": null, "raman_active": true, "kinetic_energy": "O 69%, Mg 30%", "motion": "bends NbO₄ groups"}, {"frequency_cm-1": 351, "symmetry": "Ag", "relative_intensity": null, "raman_active": true, "kinetic_energy": "O 98%", "motion": "bends NbO₄ groups"}, {"frequency_cm-1": 367, "symmetry": "Bg", "relative_intensity": null, "raman_active": true, "kinetic_energy": "O 65%, Mg 34%", "motion": "stretches Mg–O"}, {"frequency_cm-1": 368, "symmetry": "Bu (⊥ b)", "relative_intensity": 69, "raman_active": false, "kinetic_energy": "Mg 75%, O 21%", "motion": "stretches Mg–O"}, {"frequency_cm-1": 372, "symmetry": "Au (∥ b)", "relative_intensity": 2, "raman_active": false, "kinetic_energy": "O 68%, Mg 32%", "motion": "stretches Mg–O"}, {"frequency_cm-1": 385, "symmetry": "Bu (⊥ b)", "relative_intensity": 37, "raman_active": false, "kinetic_energy": "O 61%, Mg 38%", "motion": "stretches Mg–O"}, {"frequency_cm-1": 386, "symmetry": "Au (∥ b)", "relative_intensity": 40, "raman_active": false, "kinetic_energy": "O 64%, Mg 35%", "motion": "stretches Mg–O"}, {"frequency_cm-1": 391, "symmetry": "Ag", "relative_intensity": null, "raman_active": true, "kinetic_energy": "Mg 84%", "motion": "stretches Mg–O"}, {"frequency_cm-1": 411, "symmetry": "Bu (⊥ b)", "relative_intensity": 14, "raman_active": false, "kinetic_energy": "Mg 92%", "motion": "stretches Mg–O"}, {"frequency_cm-1": 423, "symmetry": "Ag", "relative_intensity": null, "raman_active": true, "kinetic_energy": "O 93%", "motion": "bends NbO₄ groups"}, {"frequency_cm-1": 440, "symmetry": "Au (∥ b)", "relative_intensity": 17, "raman_active": false, "kinetic_energy": "O 96%", "motion": "bends NbO₄ groups"}, {"frequency_cm-1": 446, "symmetry": "Bu (⊥ b)", "relative_intensity": 7, "raman_active": false, "kinetic_energy": "O 95%", "motion": "bends NbO₄ groups"}, {"frequency_cm-1": 457, "symmetry": "Bg", "relative_intensity": null, "raman_active": true, "kinetic_energy": "O 89%", "motion": "bends NbO₄ groups"}, {"frequency_cm-1": 462, "symmetry": "Ag", "relative_intensity": null, "raman_active": true, "kinetic_energy": "O 90%", "motion": "bends NbO₄ groups"}, {"frequency_cm-1": 642, "symmetry": "Bu (⊥ b)", "relative_intensity": 100, "raman_active": false, "kinetic_energy": "O 77%, Nb 22%", "motion": "stretches Nb–O antisymmetrically"}, {"frequency_cm-1": 675, "symmetry": "Ag", "relative_intensity": null, "raman_active": true, "kinetic_energy": "O 79%, Nb 20%", "motion": "stretches Nb–O antisymmetrically"}, {"frequency_cm-1": 722, "symmetry": "Bu (⊥ b)", "relative_intensity": 89, "raman_active": false, "kinetic_energy": "O 81%, Nb 18%", "motion": "stretches Nb–O antisymmetrically"}, {"frequency_cm-1": 727, "symmetry": "Bg", "relative_intensity": null, "raman_active": true, "kinetic_energy": "O 77%, Nb 23%", "motion": "stretches Nb–O antisymmetrically"}, {"frequency_cm-1": 740, "symmetry": "Au (∥ b)", "relative_intensity": 90, "raman_active": false, "kinetic_energy": "O 81%, Nb 19%", "motion": "stretches Nb–O antisymmetrically"}, {"frequency_cm-1": 757, "symmetry": "Ag", "relative_intensity": null, "raman_active": true, "kinetic_energy": "O 84%", "motion": "stretches Nb–O antisymmetrically"}, {"frequency_cm-1": 848, "symmetry": "Bu (⊥ b)", "relative_intensity": 9, "raman_active": false, "kinetic_energy": "O 98%", "motion": "stretches Nb–O symmetrically"}, {"frequency_cm-1": 853, "symmetry": "Ag", "relative_intensity": null, "raman_active": true, "kinetic_energy": "O 99%", "motion": "stretches Nb–O symmetrically"}]}, "ground_state": {"method": "r²SCAN", "program": "dft", "energy_above_hull_meV_per_atom": 47, "magnetic_order": "none"}, "notes_on_the_results": {"notes": ["The second strongest line, at 740 cm⁻¹, is 90% as strong as the strongest, so a small error could make them change places.", "The Born charges, as means over directions and each element's atoms, are 2.39 for Mg, 4.14 for Nb and −1.93 for O. A line's dipole needn't follow from the mean Born charges, since their principal values run from 1.56 to 2.95 for Mg and from −3.38 to −1.15 for O."]}, "run_times": {"this_property": ["r²SCAN DFPT Γ-point phonons, permittivity and Born charges with their ground state (13 atoms, 64 k-points, further k-points of its own for the field's response): 80 s on 4 vCPUs (Intel Xeon 6975P-C)."]}}